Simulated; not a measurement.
{"formula": "GdAg2", "space_group": "I4/mmm", "property": "relaxed structure and ground state", "method": {"name": "LAK", "program": "VASP 6.6.1", "in_general": "The crystal is relaxed with density functional theory in VASP, a plane-wave PAW code, using LAK, a meta-GGA functional, with spin. DFT starts from a learned potential's guess (PET-MAD or PET-OMat) where that lies near the starting structure, and from the starting structure too where the guess goes far. A few collinear magnetic orders are tried wherever a moment survives, and the relaxation keeps the starting symmetry unless such an order lowers it. All this is at 0 K, for perfectly ordered crystals, without zero-point energy, spin–orbit coupling, a Hubbard U or long-range dispersion forces. VASP gives the energies, forces and stresses, and our own optimiser moves the atoms and the cell, with the stress corrected for the finite cutoff."}, "structure": {"cell": {"a": 3.831, "c": 9.672}, "sites": [["Gd", "2a", 0, 0, 0], ["Ag", "4e", 0, 0, 0.3278]], "relaxed_in": "LAK", "starting_structure": "a measured one from the Crystallography Open Database", "before_relaxation": {"space_group": "I4/mmm", "cell": {"a": 3.743, "c": 9.352}, "sites": [["Gd", "2a", 0, 0, 0], ["Ag", "4e", 0, 0, 0.327]]}}, "values": {"volume_Å3_per_atom": 23.66, "density_g_per_cm3": 8.73, "formation_energy_eV_per_atom": -0.129, "band_gap_eV": 0.0, "magnetic_order": "antiferromagnetic", "net_spin_moment_μB_per_formula_unit": 0.0, "largest_atomic_spin_moment_μB": 7.18}, "measured": ["Measured at an unlisted temperature: a = 3.743 Å and c = 9.352 Å (Gignoux et al., Journal of Magnetism and Magnetic Materials, 1991; COD 1509804). The relaxed volume is 8.3% larger. In the measured cell, the relaxed fractional coordinates put every atom within 0.01 Å of its measured place."], "notes_on_the_results": {"notes": ["Relaxed GdAg₂: space group I4/mmm, 3 atoms in the primitive cell, 23.66 Å³ per atom, 8.73 g/cm³", "Neighbours: Gd has 10 Ag (2 at 3.17 and 8 at 3.18 Å). Ag has 5 Ag (4 at 3.10 and 1 at 3.33 Å) and 5 Gd (1 at 3.17 and 4 at 3.18 Å). The shortest Gd–Gd distance is 3.83 Å.", "Formation energy: −0.129 eV per atom, from ferromagnetic hcp Gd (space group P6_3/mmc) and fcc Ag (space group Fm-3m).", "Magnetism: antiferromagnetic, with no net moment. Spins are opposed in half of the Gd–Gd pairs at 3.83 Å and in all at 5.42 Å. The spins form alternating (101) layers, 3.6 Å apart. The moments within atomic spheres, whose radii are about 0.4 of each atom's shortest bond and so grow with it, are Gd ±7.18 μB.", "This is the lowest state found from four collinear starts. On the structure relaxed from parallel spins, rougher runs with fewer k-points give the states these energies in meV per Gd, by the share of Gd–Gd pairs that are opposed: this order (half at 3.84 Å and half at 5.53 Å), −13.6; all at 3.84 Å and half at 5.53 Å, −12.1; parallel, 0; none at 3.84 Å and all at 5.53 Å, +1.0. With each relaxed and with the full k-points, this state lies 12.1 meV per Gd below parallel spins.", "This order strains the crystal by up to 0.8%, which is averaged out in the structure above.", "Band gap (LAK): none, so it is a metal. The density of states at the Fermi level, averaged over about 0.1 eV, is 0.52 per eV per atom."]}, "run_times": {"this_calculation": ["VASP, LAK single point, 6 runs (spin-polarised, light settings): from 44 s (3 atoms, 75 k-points) to 5.4 min (6 atoms, 200 k-points) on 4 vCPUs (Intel Xeon), summing to 15 min.", "VASP, LAK single point, 3 runs (6 atoms, spin-polarised): from 5.0 min (256 k-points, light settings) to 31 min (800 k-points) on 16 vCPUs, summing to 43 min.", "The learned potential PET-OMat, finite-difference Hessian to precondition DFT's relaxation, 3 runs: from 7 s (3 atoms) to 8 s (6 atoms) on 4 vCPUs (Intel Xeon), summing to 23 s.", "VASP, LAK relaxation, 2 runs (3 atoms, spin-polarised): 4.7 min (288 k-points, 4 steps) and 11 min (1,600 k-points, 5 steps) on 16 vCPUs (AMD EPYC).", "VASP, LAK relaxation (6 atoms, 800 k-points, spin-polarised, 3 steps): 36 min on 32 vCPUs (AMD EPYC).", "VASP, LAK single point with band energies (6 atoms, 800 k-points, bands at 252 k-points, spin-polarised): 27 min on 32 vCPUs (AMD EPYC).", "Together these used 50 vCPU-hours."]}}